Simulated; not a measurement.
{"formula": "HfZrRh2", "space_group": "Cmcm", "property": "electric field gradients and quadrupole couplings", "method": {"name": "r²SCAN", "program": "dft", "known_error": "In our tests on 74 crystals, 83 quadrupole couplings of various elements lay typically 10% from the measured ones, and within 25% four times in five, though small ones can be far off."}, "notes": ["The gradients are for atoms at rest. Vzz is the tensor's principal value of largest size. A coupling is the size of eQVzz/h, for the isotope's tabulated quadrupole moment Q (Stone, IAEA, INDC(NDS)-0833, 2021). A site's number counts its element's sites in the structure's order.", "Spin–orbit coupling is left out, which can move the gradients at and beside Hf. In our tests it moved some heavy elements' by next to nothing, and Bi's in Bi₂Se₃ by over half."], "caution": "Some of these results are doubtful; see the notes after them.", "structure": {"cell": {"a": 3.345, "b": 19.577, "c": 4.353}, "sites": [["Hf", "4c", 0, 0.0606, 0.25], ["Zr", "4c", 0, 0.8059, 0.25], ["Rh", "4c", 0, 0.4438, 0.25], ["Rh", "4c", 0, 0.6675, 0.25]], "relaxed_in": "r²SCAN", "starting_structure": "a calculated one from the Open Quantum Materials Database"}, "values": {"sites": {"Hf": {"Vzz_1e21_V_per_m2": 7.06, "asymmetry": 0.28, "Vzz_axis": "along c", "isotope": "177Hf", "quadrupole_coupling_size_MHz": 575, "highest_NQR_line_MHz": 122}, "Zr": {"Vzz_1e21_V_per_m2": 1.92, "asymmetry": 0.79, "isotope": "91Zr", "quadrupole_coupling_size_MHz": 8.19, "highest_NQR_line_MHz": 2.24}, "Rh1": {"Vzz_1e21_V_per_m2": -6.68, "asymmetry": 0.59}, "Rh2": {"Vzz_1e21_V_per_m2": 5.41, "asymmetry": 0.6}}}, "ground_state": {"method": "r²SCAN", "program": "dft", "energy_above_hull_meV_per_atom": 0, "magnetic_order": "none"}, "notes_on_the_results": {"notes": ["At Zr, Rh1 and Rh2, a coarser mesh of k-points may change the gradient by up to a quarter, or by 0.04 × 10²¹ V/m² where it is small."]}, "run_times": {"this_property": ["r²SCAN single point with electric field gradients, 2 runs (8 atoms): 16 s (1,280 k-points) and 33 s (2,750 k-points) on 16 vCPUs (AMD EPYC)."]}}